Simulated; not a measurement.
{"formula": "Y2Ni16Zn", "space_group": "R3m", "property": "plasma frequency and Fermi velocity", "method": {"name": "r²SCAN", "program": "The DFT code and BoltzTraP2 26.3.1", "known_error": "In our tests on 28 metals, its plasma frequencies missed the measured ones by 13% in the median and were mostly too high, most of all in the magnets Fe and FeSn, at 1.7 and 2.6 times the measured."}, "notes": ["BoltzTraP2 interpolated the bands from 2128 irreducible k-points. The sums over the Fermi surface are at 300 K, without spin–orbit coupling. The plasma frequency is Drude's, unscreened. All electrons are taken to have one mean free path λ, which isn't calculated. Correlations that make electrons heavier are left out.", "These are the figures of the magnetic order that is given, and can change much with that order.", "The remaining notes are on the crystal's structure and ground state.", "r²SCAN can give a metal moments that are too large, or that the real one lacks, and can choose the wrong order."], "values": {"plasma_frequency_eV": 2.93, "rms_fermi_velocity_1e5_m_per_s": 1.87, "resistivity_times_mean_free_path_1e-16_ohm_m2": 16.4, "lowest_plasma_frequency_eV": 2.76, "highest_plasma_frequency_eV": 3.01, "resistivity_times_mean_free_path_along_best_axis_1e-16_ohm_m2": 15.7, "resistivity_times_mean_free_path_along_worst_axis_1e-16_ohm_m2": 18.1, "spin_polarisation_of_current_percent": 66}, "structure": {"cell": {"a": 8.237, "c": 11.984}, "sites": [["Y", "3a", 0, 0, 0], ["Y", "3a", 0, 0, 0.3138], ["Ni", "3a", 0, 0, 0.5537], ["Ni", "9b", 0.1657, 0.8343, 0.488], ["Ni", "9b", 0.1671, 0.8329, 0.1431], ["Ni", "9b", 0.166, 0.834, 0.8332], ["Ni", "18c", -0.0001, 0.2948, 0.6543], ["Zn", "3a", 0, 0, 0.7499]], "relaxed_in": "r²SCAN", "starting_structure": "a calculated one from the Alexandria database"}, "ground_state": {"method": "r²SCAN", "program": "dft", "energy_above_hull_meV_per_atom": 17, "magnetic_order": "ferromagnetic"}, "notes_on_the_results": {"notes": ["The plasma frequency is 3.01 eV in the ab plane and 2.76 along c, with a root mean square of 2.93.", "The resistivity times λ is 15.7 × 10⁻¹⁶ Ω m² in the ab plane and 18.1 along c, with a harmonic mean of 16.4.", "The mean plasma frequency is 2.67 eV for the majority spin and 1.21 eV for the minority spin, which add in squares. In these sums the two spins have 0.16 and 0.99 states per eV and atom, with root-mean-square velocities of 4.52 and 0.84 × 10⁵ m/s. With one relaxation time, the current's spin polarisation is 66%, in favour of the majority spin."]}, "run_times": {"this_property": ["r²SCAN single point with band energies, 24 runs (19 atoms, 500 k-points, spin-polarised): from 52 s (bands at 100 k-points) to 4.3 min (bands at 237 k-points) on 16 vCPUs, summing to 58 min.", "BoltzTraP2, band interpolation and Boltzmann transport, 5 runs (19 atoms): from 8 s (24 bands, 50 irreducible k-points) to 53 s (26 bands, 2,128 irreducible k-points) on 4 vCPUs (AMD EPYC), summing to 96 s.", "Together these used 16 vCPU-hours."]}}